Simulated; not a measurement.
{"formula": "Hf5Fe4Ag", "space_group": "P4/mmm", "property": "altermagnetism and spin splitting", "method": {"name": "r²SCAN", "program": "dft", "known_error": "Its classing of a given order agreed with a second analysis for all 137 antiferromagnets in our tests, so it is as sure as the calculated order and structure."}, "notes": ["The values leave out spin–orbit coupling.", "The remaining notes are on the crystal's structure and ground state.", "r²SCAN puts the magnetic metals Cr, Fe and Co too low in energy beside many of their compounds, so one that has been made can seem unstable, most of all where that element is among its competing phases.", "r²SCAN can give a metal moments that are too large, or that the real one lacks, and can choose the wrong order."], "caution": "The crystal's structure or ground state is in some doubt; see the notes after the results.", "values": {"is_altermagnet": false, "largest_spin_moment_within_a_sphere_μB": 1.36}, "structure": {"cell": {"a": 3.154, "c": 16.455}, "sites": [["Hf", "1a", 0, 0, 0], ["Hf", "2g", 0, 0, 0.1885], ["Hf", "2g", 0, 0, 0.3774], ["Fe", "2h", 0.5, 0.5, 0.0948], ["Fe", "2h", 0.5, 0.5, 0.2871], ["Ag", "1d", 0.5, 0.5, 0.5]], "relaxed_in": "r²SCAN", "starting_structure": "a calculated one from the Alexandria database"}, "ground_state": {"method": "r²SCAN", "program": "dft", "energy_above_hull_meV_per_atom": 83, "magnetic_order": "antiferromagnetic", "kind_of_order_is_decided_in_this_method": false}, "notes_on_the_results": {"notes": ["In the calculated order, spins are opposed in all of the Fe1–Fe1 pairs at 3.12 Å and in none at 3.15 Å. An element's sites are numbered as they come in the structure. The real crystal's pattern can be another.", "It isn't an altermagnet, since an inversion takes one spin's atoms to the other's, which makes the two spins' bands the same at every k-point. None of the orders that were searched is one.", "The remaining notes are on the crystal's structure and ground state.", "The magnetic order is undecided, since the lowest states are too close to rank with confidence."]}}